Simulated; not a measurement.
{"formula": "Zr2TiN3", "space_group": "I4/mmm", "property": "electric field gradients and quadrupole couplings", "method": {"name": "r²SCAN", "program": "dft", "known_error": "In our tests on 74 crystals, 83 quadrupole couplings of various elements lay typically 10% from the measured ones, and within 25% four times in five, though small ones can be far off."}, "notes": ["The gradients are for atoms at rest. Vzz is the tensor's principal value of largest size. A coupling is the size of eQVzz/h, for the isotope's tabulated quadrupole moment Q (Stone, IAEA, INDC(NDS)-0833, 2021). A site's number counts its element's sites in the structure's order."], "caution": "Some of these results are doubtful; see the notes after them.", "values": {"sites": {"Zr": {"Vzz_1e21_V_per_m2": 1.91, "asymmetry": 0.0, "isotope": "91Zr", "quadrupole_coupling_size_MHz": 8.13, "highest_NQR_line_MHz": 2.44}, "Ti": {"Vzz_1e21_V_per_m2": -2.51, "asymmetry": 0.0, "isotope": "49Ti", "quadrupole_coupling_size_MHz": 15.0, "highest_NQR_line_MHz": 3.22}, "N1": {"Vzz_1e21_V_per_m2": -2.8, "asymmetry": 0.0, "Vzz_axis": "along c (towards a neighbouring Zr)", "isotope": "14N", "quadrupole_coupling_size_MHz": 1.39, "highest_NQR_line_MHz": 1.04}, "N2": {"Vzz_1e21_V_per_m2": 1.23, "asymmetry": 0.0, "Vzz_axis": "along c (along its bonds to Ti and Zr)", "isotope": "14N", "quadrupole_coupling_size_MHz": 0.606, "highest_NQR_line_MHz": 0.455}}}, "structure": {"cell": {"a": 3.178, "c": 13.478}, "sites": [["Zr", "4e", 0, 0, 0.3395], ["Ti", "2a", 0, 0, 0], ["N", "2b", 0, 0, 0.5], ["N", "4e", 0, 0, 0.1645]], "relaxed_in": "r²SCAN", "starting_structure": "a calculated one from the Alexandria database"}, "ground_state": {"method": "r²SCAN", "program": "dft", "energy_above_hull_meV_per_atom": 64, "magnetic_order": "none"}, "notes_on_the_results": {"notes": ["By Löwdin's projections, N1's p orbital along the axis of Vzz holds 1.46 electrons, and the two across it 1.41 each on average; N2's p orbital along the axis of Vzz holds 1.42 electrons, and the two across it 1.44 each on average. These counts move charge from anions to cations, so they compare only between sites with like neighbours, and to about 0.03 electron. In our tests an imbalance of under 0.2 electron followed the gradient poorly.", "At Zr and Ti, a coarser mesh of k-points may change the gradient by up to a quarter, or by 0.04 × 10²¹ V/m² where it is small."]}, "run_times": {"this_property": ["r²SCAN single point with electric field gradients (6 atoms, 6,561 k-points): 7 s on 16 vCPUs (AMD EPYC).", "r²SCAN single point with electric field gradients (6 atoms, 2,700 k-points): 12 s on 4 vCPUs (AMD EPYC).", "r²SCAN single point (6 atoms, 1,600 k-points): 12 s on 4 vCPUs (AMD EPYC).", "Together these used 3.5 vCPU-minutes."]}}